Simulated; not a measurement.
{"material": "amorphous Sn₅₈Ga₃₀W₁₂ oxide", "nominal_atomic_percent": {"Ga": 10.1, "O": 66.33, "Sn": 19.53, "W": 4.04}, "how_its_cells_were_made": "The learned potential PET-MAD-S 1.6 cooled 6 melts of about 99 atoms (starting temperature 3300 to 3700 K) at 74 to 82 K/ps, with its pressure corrected to DFT's, to 45% of their starting temperature, and then to 300 K in a few ps. VASP, in r²SCAN+rVV10 without spin, then relaxed each glass's atoms and volume at 0 K. Springs kept the hot anions from pairing. So fast a quench leaves more disorder than a real glass has, and the composition may really crystallise or unmix.", "cell": "Number 1 of 6. One cell's values scatter about the glass's.", "atoms_in_the_cell": {"Ga": 10, "O": 65, "Sn": 19, "W": 4}, "structure": {"method": "A learned potential's quench, last relaxed in r²SCAN+rVV10 by our DFT code.", "cubic_cell_side_angstrom": 10.651, "positions_angstrom": {"Ga": [[4.35, 0.28, 8.58], [9.21, 7.39, 0.06], [3.7, 10.49, 1.12], [9.01, 3.19, 2.0], [3.36, 3.08, 7.52], [5.53, 4.11, 5.25], [2.78, 5.54, 5.22], [0.6, 8.76, 2.28], [6.66, 2.47, 7.12], [9.49, 9.78, 8.14]], "O": [[7.12, 3.51, 2.56], [0.0, 8.46, 6.93], [6.26, 4.81, 10.63], [3.06, 10.65, 10.08], [3.13, 9.84, 7.58], [2.32, 9.18, 1.43], [4.12, 2.14, 9.01], [10.13, 10.46, 5.67], [8.53, 0.59, 8.56], [4.89, 10.31, 5.08], [0.89, 4.17, 1.49], [1.87, 1.7, 1.16], [7.7, 1.36, 5.86], [2.28, 4.23, 6.45], [1.92, 7.96, 9.31], [1.63, 2.98, 8.44], [4.57, 7.49, 9.71], [10.05, 6.75, 4.4], [9.9, 3.61, 5.61], [3.86, 3.59, 1.4], [5.85, 6.44, 6.13], [9.68, 3.62, 8.44], [5.08, 3.51, 6.92], [2.74, 7.05, 6.3], [6.97, 5.62, 8.19], [7.02, 2.85, 8.98], [4.2, 8.08, 4.08], [8.15, 9.11, 6.92], [0.56, 10.65, 8.48], [0.03, 10.13, 1.06], [4.86, 9.02, 1.41], [7.45, 5.97, 3.66], [4.19, 0.85, 2.56], [7.24, 8.06, 9.01], [5.34, 6.58, 2.25], [9.57, 4.54, 3.18], [7.25, 8.65, 4.66], [1.58, 5.63, 8.96], [10.06, 8.61, 9.56], [3.9, 4.81, 9.25], [7.77, 9.89, 0.57], [9.75, 9.29, 3.29], [4.5, 5.33, 4.42], [0.07, 5.51, 6.83], [10.49, 7.2, 1.38], [7.29, 0.45, 3.15], [1.7, 7.49, 3.15], [8.47, 6.76, 6.35], [5.58, 8.66, 7.0], [7.31, 3.98, 5.72], [7.55, 7.22, 0.85], [8.71, 4.63, 0.74], [5.71, 10.33, 9.74], [5.88, 1.83, 0.61], [2.28, 10.09, 5.0], [3.04, 1.54, 6.46], [9.41, 6.19, 9.31], [1.97, 4.93, 3.66], [8.71, 1.74, 0.8], [9.73, 1.74, 3.16], [5.14, 2.46, 4.34], [2.2, 2.33, 3.77], [5.8, 0.81, 7.4], [2.85, 6.28, 0.84], [0.42, 1.92, 6.5]], "Sn": [[3.7, 8.76, 5.97], [4.95, 3.37, 10.29], [7.36, 0.94, 10.05], [9.37, 8.52, 5.2], [6.01, 1.83, 2.64], [8.95, 0.09, 2.05], [3.59, 1.1, 4.58], [1.26, 9.73, 10.12], [6.21, 8.58, 10.65], [0.33, 6.97, 8.19], [8.82, 5.18, 5.01], [9.54, 1.67, 5.15], [6.99, 5.42, 1.74], [0.44, 5.83, 2.79], [5.9, 7.08, 4.21], [1.46, 0.19, 6.72], [6.64, 10.22, 6.03], [3.53, 7.64, 2.23], [8.16, 4.55, 9.44]], "W": [[2.22, 3.1, 2.1], [0.46, 3.71, 7.3], [6.98, 7.23, 7.36], [3.11, 6.4, 9.73]]}}, "density": {"method": "The volume that VASP's r²SCAN+rVV10 gave after the learned potential's quench.", "known_error": "It was 4% from the measured density (root mean square) in 45 oxide glasses and dense films.", "g_per_cm3": 6.5}, "thermal_conductivity": {"method": "Calculated by the harmonic theory of Allen and Feldman, in r²SCAN+rVV10 without spin, by our plane-wave PAW DFT code. That relaxed the cell's atoms again at its volume, to 0.003 eV/Å, and found its force constants by perturbation theory, at 500 eV and Γ. They were interpolated to 4×4×4 wavevectors, with the long-ranged forces of the Born charges. A mode's diffusivity sums its couplings to the others by the heat flux, and we gave that sum's delta function a Gaussian's standard deviation of 1.1 meV, which is four spacings of the lower half of the modes. The modes have Bose–Einstein statistics, and the structure is frozen at every temperature. Anharmonicity, the long free paths of sound waves, any electrons' heat and a film's interfaces are left out.", "known_error": "It usually reads low, and it failed its check on films. For about 55 bulk oxide glasses at room temperature, it gave a median 0.8 of the measured value, and 0.65 to 1.1 for eight in ten. About a quarter of those were measured as diffusivities, which we multiplied by our own heat capacities. For 19 oxide and nitride films the median was 0.8 too, but that range was 0.5 to 1.6, and it predicted the changes between one laboratory's films no better than assuming none. In–Zn and In–Ga–Zn oxides read 0.45 to 0.75, and no oxide of Hf or Zr could be checked. Other temperatures are nearly unchecked, and the cold values can be much lower still, as Si₃N₄'s was at 100 K.", "at_300_k_w_per_m_k": 0.813, "along_x_y_and_z_at_300_k_w_per_m_k": [0.788, 0.846, 0.805], "by_temperature_w_per_m_k": {"100 K": 0.428, "150 K": 0.579, "200 K": 0.684, "250 K": 0.759, "300 K": 0.813, "400 K": 0.881, "500 K": 0.92, "600 K": 0.943}}, "dielectric_response": {"method": "Perturbation theory in r²SCAN+rVV10 by our DFT code, on a shifted 2×2×2 mesh, with the ions' part from the harmonic modes at Γ. One soft mode can dominate that part in a cell.", "known_error": "These weren't themselves checked against measurements. In 356 oxide cells both constants were a median 2% above those of a method in VASP, whose static constant erred by about 25% against measured oxides. That one was 1.6 to 1.8 times too high for five of nine films with much La or Zr, and only 0.4 to 0.6 of the four highest measured constants, those of Nb₂O₅, SrTa₂O₆, LaLuO₃ and a bismuth borate.", "electronic_dielectric_constant": 4.2, "static_dielectric_constant": 14.1, "mean_born_charges_e": {"Ga": 3.15, "O": -2.08, "Sn": 4.27, "W": 5.59}}, "run_times": ["r²SCAN+rVV10 relaxation, perturbation theory with a field and Allen–Feldman sums in our DFT code (98 atoms): 569 s on 16 vCPUs (AMD EPYC)."]}